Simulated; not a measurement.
{"formula": "C10H7N3", "space_group": "P-1", "property": "Bader charges", "method": {"name": "r²SCAN+rVV10, with Bader's analysis of the density", "program": "our DFT code", "known_error": "In our tests on over 100 crystals, our DFT code's and VASP's mean charges of an element differed by 0.01 e in the median, and by about 0.3 e at most, in perchlorates, where our DFT code's match a calculation with all the electrons."}, "notes": ["Sites are numbered by element in the order of the structure's list, and are given only where an element's atoms differ by 0.05 e or more.", "A Bader charge is not an oxidation state: in a salt it's usually smaller, and in an alloy it also counts how the atoms share the space.", "Our own script averages the atoms' charges, and gives any maximum of the density on a bond between two like atoms of a non-metal or metalloid to those atoms.", "The remaining notes are on the crystal's structure and ground state.", "In a crystal of molecules, the gap in r²SCAN+rVV10 was typically 35 to 45% narrower than by G₀W₀ in our tests."], "structure": {"cell": {"a": 6.698, "b": 7.092, "c": 9.845, "alpha": 70.93, "beta": 71.3, "gamma": 64.24}, "sites": [["C", "2i", 0.0263, 0.2217, 0.3638], ["C", "2i", 0.0705, 0.2299, 0.0711], ["C", "2i", 0.1255, 0.7893, 0.8246], ["C", "2i", 0.1462, 0.7936, 0.6803], ["C", "2i", 0.2192, 0.2389, 0.2645], ["C", "2i", 0.2452, 0.2446, 0.1157], ["C", "2i", 0.2764, 0.254, 0.8375], ["C", "2i", 0.3006, 0.2563, 0.6872], ["C", "2i", 0.3466, 0.6977, 0.2329], ["C", "2i", 0.4524, 0.273, 0.8791], ["H", "2i", 0.0073, 0.2205, 0.4775], ["H", "2i", 0.2554, 0.7975, 0.8634], ["H", "2i", 0.2286, 0.6935, 0.1805], ["H", "2i", 0.2954, 0.8092, 0.5991], ["H", "2i", 0.2607, 0.8283, 0.2915], ["H", "2i", 0.3513, 0.2492, 0.2992], ["H", "2i", 0.3985, 0.5494, 0.3159], ["N", "2i", 0.0911, 0.2334, 0.9293], ["N", "2i", 0.3264, 0.258, 0.565], ["N", "2i", 0.4346, 0.2652, 0.0175]], "relaxed_in": "r²SCAN+rVV10", "starting_structure": "a measured one from the Crystallography Open Database"}, "values": {"mean_charges_e": {"C": 0.32, "H": 0.08, "N": -1.25}, "charges_of_unlike_sites_e": {"C1": -0.04, "C2": 0.51, "C3": -0.03, "C4": -0.05, "C5": -0.02, "C6": 0.5, "C7": 0.73, "C8": 0.95, "C9": -0.04, "C10": 0.66, "H1": 0.08, "H2": 0.12, "H3": 0.1, "H4": 0.09, "H5": 0.04, "H6": 0.09, "H7": 0.06}, "mean_basin_volumes_Å3": {"C": 9.5, "H": 6.2, "N": 18.2}}, "ground_state": {"method": "r²SCAN+rVV10", "program": "our DFT code", "energy_above_hull_meV_per_atom": 245, "magnetic_order": "none"}, "notes_on_the_results": {"notes": ["The remaining notes are on the crystal's structure and ground state.", "Its volume ends 8% smaller than in the measured structure from which it began. The calculation leaves out thermal and zero-point expansion."]}, "run_times": {"this_property": ["Our DFT code, r²SCAN+rVV10 single point with Bader charges (40 atoms, 108 k-points): 27 s on 16 vCPUs (AMD EPYC)."]}}